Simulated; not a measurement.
{"formula": "NiAl", "space_group": "Pm-3m", "property": "the elastic constants, and the bulk, shear and Young's moduli", "method": {"name": "small strains, starting from the crystal as relaxed in OFR2", "program": "VASP 6.6.1", "run_in": "OFR2", "as_run": ["VASP strained the relaxed crystal, in OFR2."], "in_general": "The cell is strained slightly along each independent direction, its atoms are relaxed, and the elastic constants are read from the stresses, in the ground state's own method and magnetic order. The moduli are Hill's means for a dense polycrystal at 0 K. They say how a perfect crystal gives at first, and nothing of when it yields or breaks. Our DFT code, VASP or ABINIT gives the forces and stresses, and our own scripts fit the constants to them. Outside our DFT code they also relax the atoms, and they correct VASP's stress for its cutoff."}, "notes": ["VASP strained the relaxed crystal, in OFR2."], "caution": "Some of these results are doubtful; see the notes after them.", "values": {"bulk_modulus_in_GPa": 174, "shear_modulus_in_GPa": 80, "Young's_modulus_in_GPa": 207}, "structure": {"cell": {"a": 2.859}, "sites": [["Ni", "1a", 0, 0, 0], ["Al", "1b", 0.5, 0.5, 0.5]], "relaxed_in": "OFR2", "starting_structure": "a measured one from the Crystallography Open Database"}, "notes_on_the_results": {"notes": ["Elastic constants in GPa (atoms relaxed under strains of about 2%): C₁₁ = 224, C₁₂ = 149, C₄₄ = 130.", "A polycrystal, by Hill's mean: bulk modulus 174 GPa, shear modulus 79.6 GPa, Young's modulus 207 GPa, Poisson's ratio 0.30. The crystal is so anisotropic that the mean is only a rough guide, since Reuss's and Voigt's bounds put the shear modulus between 65.9 and 93.3 GPa."]}, "run_times": {"this_calculation": ["The learned potential PET-OMat, finite-difference Hessian to precondition DFT's relaxation, 2 runs (2 atoms): 1 s each on 4 vCPUs (AMD EPYC).", "VASP, OFR2 relaxation in a fixed cell for the elastic constants, 2 runs (2 atoms, 28×28×28 k-mesh, 1 step): 2.9 to 3.1 min each on 32 vCPUs (AMD EPYC).", "Together these used 3.2 vCPU-hours."]}}